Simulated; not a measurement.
{"formula": "CsYP4O12", "space_group": "P2_1/c", "property": "relaxed structure and formation energy", "method": {"name": "r²SCAN", "program": "dft", "known_error": "On oxides and halides in our tests, it missed measured formation enthalpies by 0.07 eV per atom and volumes by 1% on average. Its competing phases and elements may have used any of our builds. Put on one zero, their energies agreed within 0.13 meV per atom in nine of ten, but about one magnetic run in fifty ended in another state."}, "notes": ["A learned potential took the relaxation's first steps, and DFT finished it. No distortion of lower symmetry was looked for, except any that an order of spins or orbitals brings, so the crystal may be unstable against one.", "The hull is built from a list of measured and predicted phases of these elements, in the same method. Most of those were relaxed by a learned potential and then loosely by DFT, which in a few left the potential's cell as it was.", "In our tests the cohesive energies of 22 transition metals missed by 0.4 eV per atom on average, and a compound carries its elements' errors in proportion.", "A label such as P1 counts that element's sites, in the structure's order.", "The formation energy is relative to bcc Cs, hcp Y (ferromagnetic in r²SCAN, unlike the real metal; the moments lower that metal by about 40 meV per Y atom), black P (measured enthalpies usually start from red P or else from white P, which lies higher) and O₂ molecules.", "Our list of phases has no other structure of this formula, so none was compared.", "The gap in r²SCAN is typically 20 to 30% too narrow, by our tests."], "structure": {"cell": {"a": 10.281, "b": 8.885, "c": 12.868, "beta": 123.54}, "sites": [["Cs", "4e", 0.2196, 0.064, 0.0407], ["Y", "4e", 0.3163, 0.7267, 0.819], ["P", "4e", 0.0307, 0.0271, 0.2869], ["P", "4e", 0.1995, 0.6096, 0.0271], ["P", "4e", 0.329, 0.1732, 0.3697], ["P", "4e", 0.3895, 0.0913, 0.743], ["O", "4e", 0.0414, 0.5455, 0.9063], ["O", "4e", 0.0788, 0.5841, 0.7273], ["O", "4e", 0.1263, 0.5959, 0.2935], ["O", "4e", 0.1601, 0.1583, 0.3494], ["O", "4e", 0.1627, 0.7118, 0.0993], ["O", "4e", 0.2696, 0.0473, 0.6], ["O", "4e", 0.2818, 0.2073, 0.7597], ["O", "4e", 0.2974, 0.6693, 0.9843], ["O", "4e", 0.3735, 0.0299, 0.3377], ["O", "4e", 0.4235, 0.5424, 0.3237], ["O", "4e", 0.4326, 0.2449, 0.4934], ["O", "4e", 0.4782, 0.6765, 0.7444]], "relaxed_in": "r²SCAN", "before_relaxation": {"source": "a calculated one from the Materials Project", "space_group": "P2_1/c", "cell": {"a": 10.459, "b": 8.985, "c": 13.009, "beta": 123.48}, "sites": [["Cs", "4e", 0.2197, 0.0658, 0.0387], ["Y", "4e", 0.3157, 0.7256, 0.8188], ["P", "4e", 0.0333, 0.0285, 0.2878], ["P", "4e", 0.2013, 0.6096, 0.0274], ["P", "4e", 0.3292, 0.1731, 0.369], ["P", "4e", 0.3904, 0.0896, 0.7434], ["O", "4e", 0.0451, 0.5436, 0.9078], ["O", "4e", 0.08, 0.583, 0.7279], ["O", "4e", 0.1223, 0.5969, 0.2911], ["O", "4e", 0.1612, 0.1604, 0.3486], ["O", "4e", 0.1654, 0.7127, 0.0991], ["O", "4e", 0.2702, 0.0466, 0.6008], ["O", "4e", 0.2844, 0.2072, 0.7598], ["O", "4e", 0.2977, 0.6688, 0.9839], ["O", "4e", 0.3706, 0.0297, 0.3357], ["O", "4e", 0.4221, 0.5438, 0.3236], ["O", "4e", 0.4329, 0.2431, 0.4927], ["O", "4e", 0.4782, 0.6727, 0.7448]]}}, "values": {"formation_energy_eV_per_atom": -2.674, "energy_above_hull_meV_per_atom": 0, "cohesive_energy_eV_per_atom": 5.59, "band_gap_eV": 6.5, "gap_is_direct": false, "least_direct_gap_eV": 6.52, "density_g_per_cm3": 3.65, "volume_Å3_per_atom": 13.61, "magnetic_order": "none", "dimensions_of_bonding": 3, "is_polar": false, "nearest_neighbours_Å": {"P–O": 1.48, "Y–O": 2.3, "Cs–O": 3.08}, "neighbours": {"Cs": "14 O at 3.08 to 3.85 Å [1 more O at 4.20 Å]", "Y": "8 O at 2.30 to 2.42 Å [YO₈ square antiprism]", "P1, P2, P3 and P4": "4 O at 1.48 to 1.61 Å", "O1": "2 P at 1.61 Å (124° apart)", "O2 and O5": "1 P at 1.49 Å, 1 Y at 2.40 to 2.42 Å and 2 Cs (1 at 3.11 to 3.34 and 1 at 3.66 to 3.85 Å)", "O3, O9, O10, O11 and O12": "1 P at 1.48 to 1.49 Å, 1 Y at 2.31 to 2.39 Å and 1 Cs at 3.08 to 3.29 Å", "O4, O6 and O7": "2 P at 1.60 to 1.61 Å (130 to 134° apart) and 1 Cs at 3.24 to 3.51 Å", "O8": "1 P at 1.49 Å and 1 Y at 2.30 Å"}, "shortest_distances_of_other_pairs_Å": {"Cs–P": 3.61}, "lowest_mixture_of_other_formulas": [{"formula": "YP3O9", "space_group": "P2_1/m", "share_of_atoms": 0.722, "formation_energy_eV_per_atom": -2.734, "structure_is_from": "the Materials Project"}, {"formula": "CsPO3", "space_group": "P2_1/c", "share_of_atoms": 0.278, "formation_energy_eV_per_atom": -2.452, "structure_is_from": "the Materials Project"}], "energy_above_that_mixture_meV_per_atom": -18}, "notes_on_the_results": {"notes": ["Through its 8 O, Y shares corners with 8 P. Through its 4 O, each P shares corners with 2 Y and 2 P (P–O–P 124 to 134°). That count leaves out Cs.", "The relaxed crystal is itself among the listed phases, one from the Materials Project, and the Materials Project or the COD lists a sample in its space group.", "No moments survive from a start with parallel spins.", "The band gap is indirect, from a point near k = (0.19, 0, 0.22) to Γ. At their nearest, the two edges' k-points lie 0.23 Å⁻¹ apart. The least direct gap lies at Γ. Here k is in the reciprocal axes of the conventional cell."]}, "run_times": {"relaxation_and_ground_state": ["The learned potential PET-MAD, first guess at the structure, which DFT may not use (72 atoms): 24 s on 4 vCPUs (AMD EPYC).", "r²SCAN single point, 2 runs (72 atoms): 22 s (48 k-points) and 28 s (18 k-points, spin-polarised) on 16 vCPUs (AMD EPYC).", "r²SCAN relaxation (72 atoms, 18 k-points, 6 steps): 17 s on 16 vCPUs (AMD EPYC).", "r²SCAN single point with band energies, 2 runs (72 atoms, 18 k-points): 24 s (bands at 15 k-points) and 45 s (bands at 50 k-points) on 16 vCPUs (AMD EPYC).", "Together these used 38 vCPU-minutes."]}}